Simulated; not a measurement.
{"formula": "W2Ru3Os3", "space_group": "Pm", "property": "Mössbauer parameters", "of": {"nucleus": "189Os"}, "method": {"name": "r²SCAN", "program": "dft", "known_error": "These runs use's own PAW data, which differ from the ground state's."}, "notes": ["The parameters are for atoms at rest. Velocities are for the γ ray of 36.2 keV. The coupling is eQVzz, for the ground level's tabulated quadrupole moment Q of +860 mb (Stone, IAEA, INDC(NDS)-0833, 2021). A site's number counts its element's sites in the structure's order.", "The isomer shift is against a source of ¹⁸⁹Ir, from the density at the nucleus by a straight line that is fitted to the measured shifts of 5 sites. So few sites, none of them in an alloy, make the known error itself unsure, and three of them are complex ions, which we calculated in salts of our own choice. We haven't compared this nucleus's calculated couplings with measured ones.", "Spin–orbit coupling is left out, which can move the gradients at and beside W and Os. In our tests it moved some heavy elements' by next to nothing, and Bi's in Bi₂Se₃ by over half.", "Where the asymmetry is near 1, the signs and Vzz's axis say little."], "structure": {"cell": {"a": 5.482, "b": 4.365, "c": 5.493, "beta": 119.84}, "sites": [["W", "1a", 0, 0, 0], ["W", "1b", 0.3332, 0.5, 0.6684], ["Ru", "1a", 0.001, 0, 0.4972], ["Ru", "1a", 0.5044, 0, 1.0008], ["Ru", "1b", 0.8342, 0.5, 0.6676], ["Os", "1a", 0.5007, 0, 0.4996], ["Os", "1b", 0.3357, 0.5, 0.1723], ["Os", "1b", 0.8369, 0.5, 0.1716]], "relaxed_in": "r²SCAN", "starting_structure": "a guess, made by putting other elements into another crystal's structure, and relaxing or resizing it with learned potentials"}, "values": {"sites": {"Os1": {"isomer_shift_mm_per_s": -1.07, "quadrupole_coupling_mm_per_s": -6.79, "Vzz_1e21_V_per_m2": -9.53, "asymmetry": 0.66, "Vzz_axis": "along b"}, "Os2": {"isomer_shift_mm_per_s": -1.0, "quadrupole_coupling_mm_per_s": -5.4, "Vzz_1e21_V_per_m2": -7.59, "asymmetry": 0.38, "Vzz_axis": "along b"}, "Os3": {"isomer_shift_mm_per_s": -1.08, "quadrupole_coupling_mm_per_s": -3.98, "Vzz_1e21_V_per_m2": -5.59, "asymmetry": 0.95, "Vzz_axis": "along b"}}, "mean_isomer_shift_mm_per_s": -1.05}, "ground_state": {"method": "r²SCAN", "program": "dft", "energy_above_hull_meV_per_atom": 0, "magnetic_order": "none"}, "notes_on_the_results": {"notes": ["By Löwdin's projections in the DFT code, Os1's d orbitals hold 6.89 electrons, and dxy + dx²−y² − (dxz + dyz)/2 − dz² is +0.03, with z along the axis of Vzz; Os2's d orbitals hold 6.90 electrons, and dxy + dx²−y² − (dxz + dyz)/2 − dz² is +0.02, with z along the axis of Vzz; Os3's d orbitals hold 6.89 electrons, and dxy + dx²−y² − (dxz + dyz)/2 − dz² is +0.02, with z along the axis of Vzz. These counts move charge from anions to cations, so they compare only between sites with like neighbours, and to about 0.03 electron. A positive imbalance makes Vzz more positive, but uneven p orbitals, which aren't counted, often outweigh it."]}, "run_times": {"this_property": ["r²SCAN single point with electric field gradients (8 atoms, 3,510 k-points): 2.1 min on 16 vCPUs (Intel Xeon).", "r²SCAN single point with electric field gradients on a coarser k-mesh as a check (8 atoms, 1,680 k-points): 2.1 min on 4 vCPUs (Intel Xeon).", "r²SCAN single point (8 atoms, 768 k-points): 25 s on 16 vCPUs (Intel Xeon).", "Together these used 49 vCPU-minutes."]}}